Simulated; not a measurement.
{"formula": "SrLaPt2", "space_group": "P2_1/m", "property": "electric field gradients and quadrupole couplings", "method": {"name": "r²SCAN", "program": "dft", "known_error": "These runs use's own PAW data, which differ from the ground state's."}, "notes": ["The gradients are for atoms at rest. Vzz is the tensor's principal value of largest size. A coupling is the size of eQVzz/h, for the isotope's tabulated quadrupole moment Q (Stone, IAEA, INDC(NDS)-0833, 2021). A site's number counts its element's sites in the structure's order.", "Spin–orbit coupling is left out, which can move the gradients at and beside Pt. In our tests it moved some heavy elements' by next to nothing, and Bi's in Bi₂Se₃ by over half."], "caution": "Some of these results are doubtful; see the notes after them.", "values": {"sites": {"Sr": {"Vzz_1e21_V_per_m2": -2.5, "asymmetry": 0.46, "isotope": "87Sr", "quadrupole_coupling_size_MHz": 18.4, "highest_NQR_line_MHz": 3.02}, "La": {"Vzz_1e21_V_per_m2": 1.2, "asymmetry": 0.5, "isotope": "139La", "quadrupole_coupling_size_MHz": 6.0, "highest_NQR_line_MHz": 1.25}, "Pt1": {"Vzz_1e21_V_per_m2": 16.1, "asymmetry": 0.29, "Vzz_axis": "along c"}, "Pt2": {"Vzz_1e21_V_per_m2": 13.6, "asymmetry": 0.31, "Vzz_axis": "at 87° to its shortest bond (to Pt)"}}}, "structure": {"cell": {"a": 6.021, "b": 4.454, "c": 8.235, "beta": 110.01}, "sites": [["Sr", "2e", 0.2279, 0.25, 0.4344], ["La", "2e", 0.2174, 0.25, 0.9273], ["Pt", "2e", 0.6543, 0.25, 0.2688], ["Pt", "2e", 0.6799, 0.25, 0.8116]], "relaxed_in": "r²SCAN", "starting_structure": "a guess, made by putting other elements into another crystal's structure, and relaxing or resizing it with learned potentials"}, "ground_state": {"method": "r²SCAN", "program": "dft", "energy_above_hull_meV_per_atom": 0, "magnetic_order": "none"}, "notes_on_the_results": {"notes": ["By Löwdin's projections in the DFT code, Pt1's d orbitals hold 9.13 electrons, and dxy + dx²−y² − (dxz + dyz)/2 − dz² is −0.02, with z along the axis of Vzz; Pt2's d orbitals hold 9.10 electrons, and dxy + dx²−y² − (dxz + dyz)/2 − dz² is −0.04, with z along the axis of Vzz. These counts move charge from anions to cations, so they compare only between sites with like neighbours, and to about 0.03 electron. A positive imbalance makes Vzz more positive, but uneven p orbitals, which aren't counted, often outweigh it.", "The gradient at Pt1 and Pt2 is what is left of large parts that cancel.", "At Sr and La, a coarser mesh of k-points may change the gradient by up to a quarter, or by 0.04 × 10²¹ V/m² where it is small.", "We haven't compared a gradient at Pt1 and Pt2 with measurement, so the known error doesn't cover it.", "The remaining notes are on the crystal's structure and ground state.", "Learned potentials relaxed some other structures of this formula and put them higher, and DFT didn't calculate them, so one may still be lower."]}, "run_times": {"this_property": ["r²SCAN single point with electric field gradients (8 atoms, 1,944 k-points): 68 s on 16 vCPUs (Intel Xeon).", "r²SCAN single point with electric field gradients on a coarser k-mesh as a check (8 atoms, 880 k-points): 2.1 min on 4 vCPUs (Intel Xeon).", "r²SCAN single point (8 atoms, 432 k-points): 24 s on 16 vCPUs (Intel Xeon).", "Together these used 33 vCPU-minutes."]}}